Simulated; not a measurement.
{"formula": "Cu2ZnSnSe4", "space_group": "I-42m", "property": "Raman spectrum", "method": {"name": "harmonic modes at Γ, from force constants by perturbation theory in r²SCAN", "program": "The DFT code, with our own scripts for the modes and their symmetries", "known_error": "In our tests on 8 metals, half of 23 measured Raman lines were met within 2.1%, but three were 13 to 15% off."}, "notes": ["Only a few kinds of bond are examined in naming a mode's motion, so it may also stretch others.", "The lines' areas aren't calculated.", "The k-points can move a metal's low modes far: in our tests a denser mesh raised one by half in one metal, and made a large imaginary one real in another.", "The values leave out spin–orbit coupling.", "The remaining notes are on the crystal's structure and ground state.", "r²SCAN puts Cu's and Ag's filled d levels too high, so such a compound's gap is typically 0.6 to 1.1 eV too narrow, and can close."], "caution": "Some of these results are doubtful; see the notes after them.", "structure": {"cell": {"a": 5.69, "c": 11.417}, "sites": [["Cu", "4d", 0, 0.5, 0.25], ["Zn", "2a", 0, 0, 0], ["Sn", "2b", 0, 0, 0.5], ["Se", "8i", 0.2411, 0.2411, 0.1342]], "relaxed_in": "r²SCAN", "starting_structure": "a calculated one from the Materials Project"}, "values": {"lines_allowed_by_symmetry": 14, "strongest_line_cm-1": null, "strongest_line_percent_of_area": null, "strongest_line_efficiency_1e-9_per_cm_per_sr": null, "total_efficiency_1e-9_per_cm_per_sr": null, "lines": [{"frequency_cm-1": 59, "symmetry": "E", "kinetic_energy_and_motion": "Se 36%, Cu 34%, Sn 16%"}, {"frequency_cm-1": 67, "symmetry": "B1", "kinetic_energy_and_motion": "Cu 75%, Se 25%"}, {"frequency_cm-1": 80, "symmetry": "B2", "kinetic_energy_and_motion": "Sn 34%, Zn 34%, Se 31%"}, {"frequency_cm-1": 86, "symmetry": "E", "kinetic_energy_and_motion": "Se 35%, Cu 34%, Sn 16%"}, {"frequency_cm-1": 145, "symmetry": "B2", "kinetic_energy_and_motion": "Cu 79%; stretches Cu–Se"}, {"frequency_cm-1": 150, "symmetry": "E", "kinetic_energy_and_motion": "Cu 59%, Zn 26%; stretches Cu–Se"}, {"frequency_cm-1": 176, "symmetry": "A1", "kinetic_energy_and_motion": "Se 100%"}, {"frequency_cm-1": 180, "symmetry": "E", "kinetic_energy_and_motion": "Se 50%, Cu 41%; stretches Cu–Se"}, {"frequency_cm-1": 186, "symmetry": "A1", "kinetic_energy_and_motion": "Se 100%"}, {"frequency_cm-1": 194, "symmetry": "E", "kinetic_energy_and_motion": "Se 63%, Zn 26%; stretches Zn–Se"}, {"frequency_cm-1": 201, "symmetry": "B1", "kinetic_energy_and_motion": "Se 75%, Cu 25%; stretches Cu–Se"}, {"frequency_cm-1": 216, "symmetry": "E", "kinetic_energy_and_motion": "Se 60%, Sn 39%"}, {"frequency_cm-1": 217, "symmetry": "B2", "kinetic_energy_and_motion": "Se 49%, Zn 49%; stretches Zn–Se"}, {"frequency_cm-1": 228, "symmetry": "B2", "kinetic_energy_and_motion": "Se 57%, Sn 42%"}], "optical_modes_by_where_symmetry_allows_them": {"Raman": "2A1 + 2B1", "Raman and infrared": "4B2 + 6E", "neither Raman nor infrared": "A2"}}, "ground_state": {"method": "r²SCAN", "program": "dft", "energy_above_hull_meV_per_atom": 9, "magnetic_order": "none"}, "notes_on_the_results": {"notes": ["In r²SCAN the crystal has no gap, so any laser would be in resonance.", "A separate calculation of its harmonic spectrum, by frozen waves, found no imaginary mode at its own wavevectors."]}, "run_times": {"this_property": ["r²SCAN DFPT Γ-point phonons with their ground state (8 atoms, 432 k-points): 15 min on 16 vCPUs (AMD EPYC)."]}}